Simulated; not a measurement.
{"formula": "TiMoMn4", "space_group": "F-43m", "property": "magnetic ground state among collinear orders", "method": {"name": "r²SCAN", "program": "dft", "known_error": "On metals of V to Ni other than oxides and halides in our tests, it told rightly whether a magnet has a net moment or is an antiferromagnet in 82 of 96, made strong magnets' net moments 14% too large on average, and gave moments to 13 of 22 that have no magnetic order. Its competing phases and elements may have used any of our builds. Put on one zero, their energies agreed within 0.13 meV per atom in nine of ten, but about one magnetic run in fifty ended in another state."}, "notes": ["The moments are spins alone, and a site's is that within a sphere whose radius is about 0.4 of its atom's shortest bond.", "Plain r²SCAN's moments in the antiferromagnetic metals that we tested were about right where the measured ones are large, but 1 to 2 μB too high where those are about 2 μB or less. Plain r²SCAN also gives moments, small or large, to many metals that have no magnetic order."], "caution": "Some of these results are doubtful; see the notes after them.", "structure": {"cell": {"a": 6.946}, "sites": [["Ti", "4a", 0, 0, 0], ["Mo", "4c", 0.25, 0.25, 0.25], ["Mn", "16e", 0.6253, 0.6253, 0.6253]], "relaxed_in": "r²SCAN", "starting_structure": "a calculated one from the Alexandria database"}, "values": {"magnetic_order": "antiferromagnetic", "kind_of_order_is_decided_in_this_method": true, "net_moment_μB_per_formula_unit": 0.0, "site_moments_μB": {"Mn": [2.9, -2.9]}, "list_of_orders": [{"order": "the ground state's order (spins opposed in 2/3 of the Mn–Mn pairs at 2.46 Å and 1/3 at 4.25 Å)", "energy_meV_per_magnetic_atom": -131}, {"order": "spins opposed in 2/3 of the Mn–Mn pairs at 2.46 Å and 2/3 at 4.25 Å", "energy_meV_per_magnetic_atom": -103}, {"order": "spins opposed in 1/3 of the Mn–Mn pairs at 2.46 Å, 2/3 of the Mn–Ti pairs at 2.88 Å and 2/3 of the Mn–Mn pairs at 4.25 Å (0.4 μB on Ti)", "energy_meV_per_magnetic_atom": -77}, {"order": "Mn opposed to Ti and Mo (spins opposed in none of the Mn–Mn pairs at 2.46 Å, all of the Mn–Ti pairs at 2.88 Å and none of the Mn–Mn pairs at 4.25 Å) (0.9 μB on Ti, 1.0 μB on Mo and 2.2 μB on Mn)", "energy_meV_per_magnetic_atom": 0}]}, "ground_state": {"method": "r²SCAN", "program": "dft", "energy_above_hull_meV_per_atom": 99}, "notes_on_the_results": {"notes": ["By their coarse meshes of k-points, the list's energies can be several meV off.", "Spins are opposed in 2/3 of the Mn–Mn pairs at 2.46 Å.", "This is the lowest state found from 25 collinear starts. The list's distances and energies, per Mn, are from rougher runs with fewer k-points, on one structure close to the final one. With the two compared states relaxed and with the full k-points, this state lies 98 meV per Mn below the state that parallel spins led to. Some spins of a parallel start turned over by themselves, so there is no relaxed parallel state to compare with. The list leaves out further states, from −42 up.", "In its magnetic order, a distortion strains the crystal by up to 1.2% and shifts atoms by up to 0.05 Å, which is averaged out in the structure that is given."]}}